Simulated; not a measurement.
{"formula": "C16H16CuO4", "space_group": "P-1", "property": "refractive index and optical absorption", "method": {"name": "r²SCAN+rVV10 by independent particles, moved to HSE06's gap, without excitons, local fields, phonons or spin–orbit coupling", "program": "dft", "known_error": "We have no test on magnets, and in our tests on 54 other crystals with direct gaps over 1.2 eV, it missed the refractive index measured below the gap by 3% on average."}, "notes": ["In a magnet one shift for all transitions is crude, and those within an ion's own shell, which colour many such crystals, are missing. Local fields, which are strong in a molecule or a molecular ion, would lower the index most along its bonds, and can halve the birefringence, though they hardly changed a carbonate's.", "The onsets share the error of HSE06's gap. In our tests on nine magnetic oxides of copper, HSE06's gap was always wider than the measured one, by 1.4 eV on average.", "Coordinates of k are in the reciprocal axes of the conventional cell.", "The remaining notes are on the crystal's structure and ground state.", "r²SCAN binds monovalent Cu in oxides too weakly against divalent Cu and the metal, by about 0.1 eV for each Cu atom in our test against measurement. So it makes Cu₂O unstable against CuO and Cu, though the real one is stable.", "Without a U, the gap in r²SCAN+rVV10 of a compound with moments on an open d shell can be several times too narrow.", "r²SCAN+rVV10 can choose the wrong magnetic order, or give one to a crystal that really has none."], "caution": "Some of these results are doubtful; see the notes after them.", "values": {"refractive_index_at_long_wavelengths": 1.75, "electronic_permittivity": 3.06, "refractive_index_at_589_nm": 1.79, "refractive_index_at_589_nm_by_polarisation": {"at 40° from b": 1.67, "at 28° from a": 1.82, "at 46° from c": 1.89}, "birefringence_at_long_wavelengths": 0.198, "birefringence_at_589_nm": 0.223, "abbe_number": 23, "onset_of_direct_absorption_at_1_per_μm_eV": 3.76, "onset_above_band_gap_eV": 0.33, "onset_of_direct_absorption_at_10_per_μm_eV": 4.24, "direct_absorption_at_589_nm_per_μm": 0, "efficiency_of_an_ideal_solar_cell_0.5_μm_thick_by_direct_absorption_percent": 0.3}, "structure": {"cell": {"a": 7.419, "b": 8.973, "c": 10.686, "alpha": 90.98, "beta": 93.03, "gamma": 107.23}, "sites": [["Cu", "2i", 0.0132, 0.3299, 0.3474], ["H", "2i", 0.1655, 0.7877, 0.0733], ["H", "2i", 0.2254, 0.8759, 0.2731], ["H", "2i", 0.144, 0.036, 0.308], ["H", "2i", 0.1734, 0.3069, 0.0408], ["H", "2i", 0.2167, 0.6224, 0.0107], ["H", "2i", 0.2813, 0.9731, 0.6972], ["H", "2i", 0.2891, 0.0824, 0.0901], ["H", "2i", 0.3262, 0.997, 0.4065], ["H", "2i", 0.3534, 0.7235, 0.1424], ["H", "2i", 0.3488, 0.9169, 0.9162], ["H", "2i", 0.4413, 0.5768, 0.4207], ["H", "2i", 0.4474, 0.7368, 0.5194], ["H", "2i", 0.4831, 0.4438, 0.792], ["H", "2i", 0.4533, 0.3588, 0.2529], ["H", "2i", 0.4874, 0.5909, 0.9027], ["H", "2i", 0.5124, 0.2356, 0.6429], ["C", "2i", 0.0518, 0.8421, 0.4296], ["C", "2i", 0.0757, 0.5765, 0.1783], ["C", "2i", 0.107, 0.4113, 0.8084], ["C", "2i", 0.1419, 0.2033, 0.6106], ["C", "2i", 0.1615, 0.2688, 0.8411], ["C", "2i", 0.1954, 0.9451, 0.3498], ["C", "2i", 0.1905, 0.1723, 0.743], ["C", "2i", 0.196, 0.2332, 0.9652], ["C", "2i", 0.2108, 0.6867, 0.0977], ["C", "2i", 0.2517, 0.5434, 0.7723], ["C", "2i", 0.2584, 0.0468, 0.7725], ["C", "2i", 0.2619, 0.107, 0.993], ["C", "2i", 0.2817, 0.2738, 0.528], ["C", "2i", 0.2953, 0.0147, 0.8963], ["C", "2i", 0.4542, 0.5548, 0.8036], ["C", "2i", 0.4877, 0.2986, 0.5609], ["O", "2i", 0.1203, 0.8058, 0.5322], ["O", "2i", 0.1374, 0.4686, 0.2236], ["O", "2i", 0.2249, 0.6641, 0.7236], ["O", "2i", 0.2483, 0.3201, 0.4189]], "relaxed_in": "r²SCAN+rVV10", "starting_structure": "a measured one from the Crystallography Open Database"}, "ground_state": {"method": "r²SCAN+rVV10", "program": "dft", "energy_above_hull_meV_per_atom": 194, "magnetic_order": "ferromagnetic", "kind_of_order_is_decided_in_this_method": false}, "notes_on_the_results": {"notes": ["Every transition is moved up by 1.51 eV, which makes the least direct gap 3.44 eV, as in HSE06. That is also its band gap.", "The transition across r²SCAN+rVV10's least direct gap, at the zone-boundary point k = (0.5, 0, 0), is forbidden or nearly so: its Kane energy 2|p|²/m is under 0.01 eV. The first transition at that point whose mean Kane energy is 1 eV or more lies 1.51 eV higher.", "Direct absorption that is under 1 per μm, but can still matter in a thick piece, begins at the least direct gap of 3.44 eV.", "Some polarisation reaches 1 per μm at 3.75 eV, but from 3.88 to 4.16 eV none does, and only at 4.54 eV do they all. The first polarisation lies at 45° from c and the last at 43° from b, 89° apart. In between, the strongest absorption falls back to 0.02 per μm, at 4.04 eV.", "Up to 10 eV, the mean ε₂, smoothed by 0.1 eV, has 5 peaks, of which the lowest in energy and the most prominent are 1.2 at 4.4 eV, 3.7 at 5.1 eV, 4.1 at 6.7 eV and 1.6 at 8.6 eV.", "A weaker band lies below the main absorption, and the onset at 1 per μm may be either's.", "The remaining notes are on the crystal's structure and ground state.", "Its volume ends 5% smaller than in the measured structure from which it began. The calculation leaves out thermal and zero-point expansion.", "The magnetic order is undecided, since the lowest states are too close to rank with confidence."]}, "run_times": {"this_property": ["HSE06 single point with band energies (74 atoms, 12 k-points, bands at 7 k-points, spin-polarised): 88 s on 32 vCPUs (Intel Xeon).", "r²SCAN+rVV10 single point with independent-particle optics (74 atoms, 60 k-points, 294 bands, k·p interpolation between the k-points, spin-polarised): 98 s on 16 vCPUs (AMD EPYC).", "r²SCAN+rVV10 single point with independent-particle optics (74 atoms, 60 k-points, 1 k-point for the optics, 94 empty bands, spin-polarised): 1.7 min on 16 vCPUs (AMD EPYC).", "Together these used 1.7 vCPU-hours."]}}